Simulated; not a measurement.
{"formula": "Y2Pt", "space_group": "C2/m", "property": "Bader charges", "method": {"name": "r²SCAN, with Bader's analysis of the density", "program": "our DFT code", "known_error": "In our tests on over 100 crystals, our DFT code's and VASP's mean charges of an element differed by 0.01 e in the median, and by about 0.3 e at most, in perchlorates, where our DFT code's match a calculation with all the electrons."}, "notes": ["Sites are numbered by element in the order of the structure's list, and are given only where an element's atoms differ by 0.05 e or more.", "A Bader charge is not an oxidation state: in a salt it's usually smaller, and in an alloy it also counts how the atoms share the space.", "Our own script averages the atoms' charges, and gives any maximum of the density on a bond between two like atoms of a non-metal or metalloid to those atoms.", "Electrons between the atoms, as in an electride, count as an atom's unless the density has a maximum there.", "The values leave out spin–orbit coupling."], "caution": "The crystal's structure or ground state is in some doubt; see the notes after the results.", "values": {"mean_charges_e": {"Y": 1.19, "Pt": -2.38}, "charges_of_unlike_sites_e": {"Y1": 1.38, "Y2": 1.0}, "mean_basin_volumes_Å3": {"Y": 22.1, "Pt": 34.7}}, "structure": {"cell": {"a": 12.502, "b": 3.779, "c": 8.124, "beta": 124.67}, "sites": [["Y", "4i", 0.0863, 0, 0.3876], ["Y", "4i", 0.3354, 0, 0.9257], ["Pt", "4i", 0.3687, 0, 0.3061]], "relaxed_in": "r²SCAN", "starting_structure": "a calculated one from the Alexandria database"}, "ground_state": {"method": "r²SCAN", "program": "our DFT code", "energy_above_hull_meV_per_atom": 44, "magnetic_order": "antiferromagnetic", "kind_of_order_is_decided_in_this_method": false}, "notes_on_the_results": {"notes": ["The remaining notes are on the crystal's structure and ground state.", "The crystal lies 44 meV per atom above another structure of this formula, one from the Materials Project in space group Pnma.", "The magnetic order is undecided, since the lowest states are too close to rank with confidence. Only some starts reach its moments, and DFT often gives such a metal moments that the real one lacks, so this one's may not be real."]}, "run_times": {"this_property": ["Our DFT code, r²SCAN single point with Bader charges (12 atoms, 324 k-points, spin-polarised): 54 s on 16 vCPUs (Intel Xeon)."]}}